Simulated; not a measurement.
{"formula": "K2Ge4O7", "space_group": "P-3m1", "property": "refractive index and optical absorption", "method": {"name": "r²SCAN by independent particles, moved to HSE06's gap, without excitons, local fields, phonons or spin–orbit coupling", "program": "dft", "known_error": "In our tests on 54 crystals with direct gaps over 1.2 eV, it missed the refractive index measured below the gap by 3% on average, while Abbe numbers were about a quarter too high, and absorption near the edge was often only half the measured."}, "notes": ["The remaining notes are on the crystal's structure and ground state.", "The gap in r²SCAN is typically 20 to 30% too narrow, by our tests."], "values": {"refractive_index_at_long_wavelengths": 1.79, "electronic_permittivity": 3.2, "refractive_index_at_589_nm": 1.83, "refractive_index_at_589_nm_by_polarisation": {"across c": 1.85, "along c": 1.79}, "birefringence_at_long_wavelengths": 0.046, "birefringence_at_589_nm": 0.057, "abbe_number": 26, "onset_of_direct_absorption_at_1_per_μm_eV": 4.67, "onset_above_band_gap_eV": 0.31, "onset_of_direct_absorption_at_10_per_μm_eV": 4.77, "direct_absorption_at_589_nm_per_μm": 0, "efficiency_of_an_ideal_solar_cell_0.5_μm_thick_by_direct_absorption_percent": 0.0}, "structure": {"cell": {"a": 5.541, "c": 7.918}, "sites": [["K", "2d", "1/3", "2/3", 0.4045], ["Ge", "2c", 0, 0, 0.2188], ["Ge", "2d", "1/3", "2/3", 0.8473], ["O", "1a", 0, 0, 0], ["O", "6i", 0.1717, 0.8283, 0.7068]], "relaxed_in": "r²SCAN", "starting_structure": "a guess, made by putting other elements into another crystal's structure, and relaxing or resizing it with learned potentials"}, "ground_state": {"method": "r²SCAN", "program": "dft", "energy_above_hull_meV_per_atom": 0, "magnetic_order": "none"}, "notes_on_the_results": {"notes": ["Every transition is moved up by 0.75 eV, which makes the least direct gap 4.62 eV, as in HSE06. The band gap in HSE06 is 4.35 eV, and without phonons nothing is absorbed between the two.", "The transition across r²SCAN's least direct gap, at Γ, is weak: its Kane energy 2|p|²/m is 0.88 eV, as a mean over polarisations (0.00 across c and 2.6 along c). The first transition at that point whose mean Kane energy is 1 eV or more lies 1.02 eV higher.", "Some polarisation reaches 1 per μm at 4.62 eV, and at 4.70 eV all of them do, a spread of 0.08 eV. By axis, it is first reached at 4.70 eV across c and 4.62 eV along c.", "Up to 12 eV, the mean ε₂, smoothed by 0.1 eV, has 6 peaks, of which the lowest in energy and the most prominent are 3.0 at 5.0 eV, 2.8 at 5.7 eV, 2.7 at 9.6 eV and 2.7 at 11.4 eV.", "The onsets share the error of HSE06's gap. In our tests on crystals other than halides to which it gave 4 to 6 eV, HSE06 missed 14 measured band gaps by 0.4 eV on average, nearly always too narrow, and 28 edges of absorption by as much, either way."]}, "run_times": {"this_property": ["HSE06 single point with band energies (13 atoms, 36 k-points, bands at 4 k-points): 30 s on 16 vCPUs (Intel Xeon).", "r²SCAN single point with independent-particle optics (13 atoms, 100 k-points, 102 bands, k·p interpolation between the k-points): 52 s on 4 vCPUs (Intel Xeon).", "r²SCAN single point with independent-particle optics (13 atoms, 100 k-points, 1 k-point for the optics, 25 empty bands): 18 s on 4 vCPUs (Intel Xeon).", "Together these used 13 vCPU-minutes."]}}